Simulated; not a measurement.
{"title": "The resistivity that dilute N adds to Al3Hf", "method": "Plane-wave PAW DFT in our DFT code, at 570 eV with a Fermi–Dirac smearing of 0.1 eV. In a small cell of 64 sites, r²SCAN relaxed each defect from one or more shaken starts with no symmetry, and the lowest end was searched for lower electronic and magnetic states in each functional but LAK, which is run without spin, and only where r²SCAN finds no moment. A moment that gains under 0.01 eV is dropped. That form, and up to two within 0.2 eV of it, were then relaxed with their symmetry held in a large cell of 256 sites at the crystal's own lattice, which chose between them. The resistivity is that of a lone defect in the infinite metal, to all orders in the large cell's self-consistent potential (on 3×3×3 k-points), and is averaged over its equivalent sites and orientations. One at.% is one defect for each 100 of the crystal's atoms. At the Al site 4d, a separate search in that small cell began with the guest in holes beside the empty site, or in the place of an unlike neighbour that had moved onto it. A few of its lowest new ends were further starts, and were ranked in the large cell too. One is taken if it's lower by about 0.02 eV or more. PBEsol, RPBE and LAK take the same structure, scaled to their own volume of the crystal. It's the cold, dilute limit, with no phonons, clusters or Kondo effect, and with no spin–orbit coupling unless that is named.", "our tests": "In our r²SCAN tests on about ten symmetric defects in six good metals, a denser mesh or a smearing of 0.04 eV changed the resistivity by at most 2%, and a cell of half the size by at most 4% (or 5% for one very weak scatterer). On 28 impurities' places, about twice as many fresh starts of the same kinds found nothing lower by more than about 0.01 eV, but other kinds of start often did. The functionals' spread is no bound on the error. Every guest between the sites also had a separate search, which began with it in a host atom's place. That found a lower form for about one in twelve, all in compounds, and their records give that form or tell of it. About half of all the guests between the sites also had a wider search in VASP, which led to a form lower than ours for about 4% of them, so some of the rest probably have one too. Where H, B, C, N, O, F, P, S, Cl or Ar stands for a host atom, it was also searched from farther off that site. That found a lower form or pair at about one site in five, as their records say. Other guests had that search only in a few roomy hosts. About 600 of the searched sites also had a wider search in VASP, which led to a still lower form or pair at about 4% of them, so some of the rest probably have one too.", "lab check": "This method passed its lab check on elemental metals. The main method differed from the measured residual resistivities of 67 solutes and vacancies, in 12 elemental metals, by 30% on average, where our limit for passing is 35%. The 6 vacancies were off by a factor of 1.6 on average (5 too high), and the 12 solutes in cobalt by a factor of 1.6 on average (11 too low). The worst was a magnetic solute, too low by a factor of 4.9 in r²SCAN, but within a quarter in three other functionals. The main method differed from 6 less certain values, among them Ru's only two, by a factor of 2.3 on average. We found no measurement for Rh, Ir or a compound.", "host": {"formula": "Al3Hf", "structure": "D022", "space group": "I4/mmm (139)", "a, b and c in r²SCAN, Å": [3.923, 3.923, 8.852]}, "defects": [{"defect": "N between the sites", "the added resistivity in the dilute limit, in µΩ·cm per at.%, as a mean over directions": {"r²SCAN": 10.1, "PBEsol": 10.0, "RPBE": 10.1, "LAK": 10.4}, "the methods' range, as % of their mean": 4, "that resistivity along each axis, in r²SCAN": {"a": 8.97, "c": 12.3}, "that resistivity from the small cell, in r²SCAN": {"relaxed": 11.4, "relaxed, with spin–orbit coupling": 11.9}, "the relaxed defect, in r²SCAN": {"nearest atoms' distances from it, Å (and those of their sites in the perfect crystal)": ["2 Al at 1.99 (1.98)", "1 Al at 2.06 (1.97)", "2 Hf at 2.09 (1.98)"], "largest move of a host atom, Å": 0.15, "swelling of the crystal at a fixed number of sites, Å³, from the stress": 6.4, "Bader charge, e": -2.44, "host atoms' median Bader charges, e": {"Hf": 0.73}}, "search": {"starts": 7, "of which ended in this form": 2, "next lowest ends, in r²SCAN": [{"eV higher, in the small cell": 0.47, "nearest atoms": {"Al": 5, "Hf": 1}, "shortest distance, Å": 2.02}, {"eV higher, in the small cell": 0.99, "nearest atoms": {"Al": 3, "Hf": 1}, "shortest distance, Å": 1.82}]}}, {"defect": "N bound to a vacancy on the Hf site", "the added resistivity in the dilute limit, in µΩ·cm per at.%, as a mean over directions": {"r²SCAN": 35.4, "PBEsol": 35.5, "RPBE": 35.7, "LAK": 34.9}, "the methods' range, as % of their mean": 2, "that resistivity along each axis, in r²SCAN": {"a": 32.2, "c": 41.8}, "that resistivity from the small cell, in r²SCAN": {"relaxed": 34.5, "with the host's atoms left on their sites": 36.4, "relaxed, with spin–orbit coupling": 35.1}, "the relaxed defect, in r²SCAN": {"nearest atoms' distances from it, Å (and those of their sites in the perfect crystal)": ["2 Al at 1.89 (1.99)", "1 Al at 1.96 (1.88)", "1 Hf at 2.12 (2.07)"], "largest move of a host atom, Å": 0.25, "distance from the site's middle, Å": 1.91, "swelling of the crystal at a fixed number of sites, Å³, from the stress": -1.2, "Bader charge, e": -2.43, "host atoms' median Bader charges, e": {"Hf": 0.73}}, "search": {"starts": 6, "of which ended in this form": 3, "next lowest ends, in r²SCAN": [{"eV higher, in the small cell": 0.92, "nearest atoms": {"Al": 4}, "shortest distance, Å": 1.94}, {"eV higher, in the small cell": 0.99, "nearest atoms": {"Al": 4}, "shortest distance, Å": 1.97}, {"eV higher, in the small cell": 1.99, "nearest atoms": {"Al": 4, "Hf": 1}, "shortest distance, Å": 1.93}]}}, {"defect": "N on the Al site 2b", "the added resistivity in the dilute limit, in µΩ·cm per at.%, as a mean over directions": {"r²SCAN": 42.2, "PBEsol": 42.8, "RPBE": 42.3, "LAK": 41.1}, "the methods' range, as % of their mean": 4, "that resistivity along each axis, in r²SCAN": {"a": 42.0, "c": 42.8}, "that resistivity from the small cell, in r²SCAN": {"relaxed": 42.5, "with the host's atoms left on their sites": 6.87, "relaxed, with spin–orbit coupling": 43.3}, "the relaxed defect, in r²SCAN": {"nearest atoms' distances from it, Å (and those of their sites in the perfect crystal)": ["4 Hf at 2.24 (2.77)"], "largest move of a host atom, Å": 0.53, "swelling of the crystal at a fixed number of sites, Å³, from the stress": -6.0, "Bader charge, e": -1.6, "host atoms' median Bader charges, e": {"Hf": 0.73}}, "search": {"starts": 6, "of which ended in this form": 3, "next lowest ends, in r²SCAN": [{"eV higher, in the small cell": 0.4, "nearest atoms": {"Al": 3, "Hf": 3}, "shortest distance, Å": 1.94}, {"eV higher, in the small cell": 0.72, "nearest atoms": {"Al": 1, "Hf": 2}, "shortest distance, Å": 2.0}]}}, {"defect": "N in a hole 2.4 Å from a vacancy on the Al site 4d", "the added resistivity in the dilute limit, in µΩ·cm per at.%, as a mean over directions": {"r²SCAN": 25.9, "PBEsol": 25.6, "RPBE": 26.0, "LAK": 25.8}, "the methods' range, as % of their mean": 2, "that resistivity along each axis, in r²SCAN": {"a": 26.3, "c": 25.2}, "that resistivity from the small cell, in r²SCAN": {"relaxed": 24.8, "with the host's atoms left on their sites": 29.4, "relaxed, with spin–orbit coupling": 25.4}, "the relaxed defect, in r²SCAN": {"nearest atoms' distances from it, Å (and those of their sites in the perfect crystal)": ["2 Al at 1.97 (1.97)", "1 Al at 2.06 (2.02)", "2 Hf at 2.10 (1.97)"], "largest move of a host atom, Å": 0.34, "distance from the site's middle, Å": 2.4, "swelling of the crystal at a fixed number of sites, Å³, from the stress": 4.4, "Bader charge, e": -2.38, "host atoms' median Bader charges, e": {"Hf": 0.73}}, "search": {"starts": 7, "of which ended in this form": 1, "next lowest ends, in r²SCAN": [{"eV higher, in the large cell": 1.01, "nearest atoms": {"Al": 4, "Hf": 1}, "shortest distance, Å": 2.0}, {"eV higher, in the small cell": 1.42, "nearest atoms": {"Al": 2, "Hf": 2}, "shortest distance, Å": 1.92}, {"eV higher, in the small cell": 1.54, "nearest atoms": {"Al": 3, "Hf": 3}, "shortest distance, Å": 1.97}]}}], "where it sits": {"about": "Each place's energy over the lowest one's, in eV, with any host atom that it replaces returned to the crystal. Vibrations are left out, and this doesn't say how much dissolves. The energies depend on the host's chemical potentials, and are given at the two outer bounds, where one of its own point defects costs nothing. A compound that forms a second phase first can stop an eV or more short of either. A functional is left out if those defects lack it, or if in it they would form by themselves. A place that is lowest at both bounds is lowest at any composition, and otherwise these don't settle it.", "at the bound that is rich in Al": {"between the sites": {"r²SCAN": 0.0, "PBEsol": 0.0, "RPBE": 0.0}, "bound to a vacancy on the Hf site": {"r²SCAN": 0.15, "PBEsol": 0.36, "RPBE": 0.1}, "on the Al site 2b": {"r²SCAN": 1.59, "PBEsol": 1.41, "RPBE": 1.3}, "in a hole 2.4 Å from a vacancy on the Al site 4d": {"r²SCAN": 2.01, "PBEsol": 2.08, "RPBE": 1.81}}, "at the bound that is rich in Hf": {"between the sites": {"r²SCAN": 0.0, "PBEsol": 0.0, "RPBE": 0.0}, "bound to a vacancy on the Hf site": {"r²SCAN": 2.58, "PBEsol": 2.57, "RPBE": 2.26}, "on the Al site 2b": {"r²SCAN": 0.78, "PBEsol": 0.67, "RPBE": 0.58}, "in a hole 2.4 Å from a vacancy on the Al site 4d": {"r²SCAN": 1.2, "PBEsol": 1.34, "RPBE": 1.09}}, "halfway between those": {"between the sites": {"r²SCAN": 0.0, "PBEsol": 0.0, "RPBE": 0.0}, "bound to a vacancy on the Hf site": {"r²SCAN": 1.36, "PBEsol": 1.47, "RPBE": 1.18}, "on the Al site 2b": {"r²SCAN": 1.18, "PBEsol": 1.04, "RPBE": 0.94}, "in a hole 2.4 Å from a vacancy on the Al site 4d": {"r²SCAN": 1.61, "PBEsol": 1.71, "RPBE": 1.45}}}, "series": ["The resistivity of N between the sites in conductors for wiring", "The resistivity of foreign atoms between the sites of Al3Hf", "The resistivity of N in place of an atom in conductors for wiring", "The resistivity of foreign atoms on the Hf site of Al3Hf", "The resistivity of foreign atoms on the Al site 2b of Al3Hf", "The resistivity of foreign atoms on the Al site 4d of Al3Hf"], "structures, in r²SCAN": {"crystal": {"primitive vectors, Å": [[0.0, -3.923, 0.0], [-3.923, 0.0, 0.0], [1.9615, -1.9615, -4.4261]], "atoms, Å": ["Hf 0 0 0", "Al -1.9615 -1.9615 0", "Al 0 -1.9615 -2.213", "Al -1.9615 -3.923 -2.213"], "supercell, in primitive vectors": [[2, -2, -4], [-3, -1, -2], [1, 3, -2]]}, "N between the sites": {"place in the crystal, Å": [-1.962, 0.0, 0.242], "nearest atoms, from there": ["N 0 0 0", "Al 0 -1.957 -0.365", "Al 0 1.957 -0.365", "Al 0 0 2.062", "Hf 2.077 0 -0.223", "Hf -2.077 0 -0.223", "Al 0 0 -2.604", "Al -2.011 1.983 2.003", "Al -2.011 -1.983 2.003", "Al 2.011 1.983 2.003", "Al 2.011 -1.983 2.003", "Al 1.989 -1.956 -2.469", "Al 1.989 1.956 -2.469", "Al -1.989 1.956 -2.469", "Al -1.989 -1.956 -2.469", "Hf 1.961 -3.899 -0.243", "Hf -1.961 -3.899 -0.243", "Hf 1.961 3.899 -0.243", "Hf -1.961 3.899 -0.243", "Al 0 -3.909 1.965", "Al 0 3.909 1.965", "Al -3.962 0 2.001", "Al 3.962 0 2.001", "Al 3.976 2.003 -0.234", "Al -3.976 2.003 -0.234", "Al 3.976 -2.003 -0.234", "Al -3.976 -2.003 -0.234"]}, "N bound to a vacancy on the Hf site": {"place in the crystal, Å": [0.0, 0.0, 0.0], "nearest atoms, from there": ["N 1.877 0 -0.336", "Al -1.793 -1.796 -0.01", "Al -1.793 1.796 -0.01", "Al 1.747 1.848 0.044", "Al 1.747 -1.848 0.044", "Al -2.004 0 2.231", "Al -2.016 0 -2.238", "Al -0.022 2.017 2.249", "Al -0.022 -2.017 2.249", "Al 1.972 0 -2.292", "Al -0.048 -2.067 -2.262", "Al -0.048 2.067 -2.262", "Al 2.007 0 2.376", "Hf -3.922 0 -0.001", "Hf -0.017 -3.933 0.001", "Hf -0.017 3.933 0.001", "Hf 3.97 0 -0.014", "Al -0.021 0 -4.39", "Al -0.012 0 4.443", "Al 1.965 3.918 -2.203", "Al 1.965 -3.918 -2.203", "Al -3.922 1.966 2.21", "Al -3.922 -1.966 2.21", "Al 3.932 1.96 2.208", "Al 3.932 -1.96 2.208", "Al -3.926 1.968 -2.212", "Al -3.926 -1.968 -2.212"]}, "N on the Al site 2b": {"place in the crystal, Å": [-1.962, -1.962, 0.0], "nearest atoms, from there": ["N 0 0 0", "Hf 1.587 -1.587 0", "Hf -1.587 -1.587 0", "Hf 1.587 1.587 0", "Hf -1.587 1.587 0", "Al 0 -1.978 2.405", "Al 0 1.978 2.405", "Al -1.978 0 2.405", "Al 1.978 0 -2.405", "Al 0 -1.978 -2.405", "Al 0 1.978 -2.405", "Al 1.978 0 2.405", "Al -1.978 0 -2.405", "Al 0 -3.888 0", "Al 0 3.888 0", "Al 3.888 0 0", "Al -3.888 0 0", "Hf 0 0 4.488", "Hf 0 0 -4.488"]}, "N in a hole 2.4 Å from a vacancy on the Al site 4d": {"place of the site that lost its atom, Å": [0.0, -1.962, -2.213], "nearest atoms, from there": ["N 0 0 -2.401", "Al 0 -1.901 -1.881", "Al 0 1.901 -1.881", "Al -2.03 -1.959 0.035", "Al 2.03 1.959 0.035", "Al -2.03 1.959 0.035", "Al 2.03 -1.959 0.035", "Al -1.967 0 2.126", "Al 1.967 0 2.126", "Hf 0 -1.948 2.189", "Hf 0 1.948 2.189", "Hf -2.088 0 -2.23", "Hf 2.088 0 -2.23", "Al 0 -3.924 0.04", "Al 0 3.924 0.04", "Al 3.969 0 0.011", "Al -3.969 0 0.011", "Al 0 0 4.412", "Al 0 0 -4.457", "Hf 1.951 -3.88 -2.208", "Hf -1.951 -3.88 -2.208", "Hf -1.951 3.88 -2.208", "Hf 1.951 3.88 -2.208", "Al -1.965 -3.916 2.234", "Al 1.965 -3.916 2.234", "Al 1.965 3.916 2.234", "Al -1.965 3.916 2.234"]}}, "run_times": ["r²SCAN relaxation of the perfect crystal in our DFT code (4 atoms): 13 s on 8 vCPUs (AMD EPYC).", "r²SCAN relaxations from several starts, without symmetry, in our DFT code, 5 runs (64 to 65 atoms): 398 to 3,128 s each on 16 vCPUs (AMD EPYC, AMD EPYC 9755, Intel Xeon, Intel Xeon 6975P-C).", "r²SCAN search for lower electronic states in our DFT code, 4 runs (64 to 65 atoms): 323 to 714 s each on 16 vCPUs (AMD EPYC, AMD EPYC 9R45, Intel Xeon, Intel Xeon 6975P-C).", "PBEsol stresses of the perfect crystal, for its volume, in our DFT code (4 atoms): 16 s on 8 vCPUs (AMD EPYC).", "PBEsol search for lower electronic states in our DFT code, 4 runs (64 to 65 atoms): 86 to 571 s each on 16 vCPUs (AMD EPYC, AMD EPYC 9755, Intel Xeon).", "RPBE stresses of the perfect crystal, for its volume, in our DFT code (4 atoms): 17 s on 8 vCPUs (AMD EPYC).", "RPBE search for lower electronic states in our DFT code, 4 runs (64 to 65 atoms): 185 to 349 s each on 16 vCPUs (AMD EPYC, Intel Xeon, Intel Xeon 6975P-C).", "r²SCAN relaxation in our DFT code, in which at least one calculation stopped for want of memory, 4 runs: 278 to 652 s each on 16 vCPUs (AMD EPYC, Intel Xeon, Intel Xeon 6975P-C).", "r²SCAN relaxation in our DFT code, 4 runs (256 to 257 atoms): 28 to 47 s each on one H100.", "r²SCAN residual resistivity in our DFT code, in which at least one calculation stopped for want of memory, 3 runs: 400 to 1,206 s each on 16 vCPUs (AMD EPYC, Intel Xeon, Intel Xeon 6975P-C).", "r²SCAN residual resistivity in our DFT code, 3 runs (256 to 257 atoms): 36 to 44 s each on one H100.", "PBEsol residual resistivity in our DFT code, in which at least one calculation stopped for want of memory, 3 runs: 595 to 667 s each on 16 vCPUs (AMD EPYC 9755, Intel Xeon, Intel Xeon 6975P-C).", "PBEsol residual resistivity in our DFT code, 3 runs (256 to 257 atoms): 29 to 31 s each on one H100.", "RPBE residual resistivity in our DFT code, in which at least one calculation stopped for want of memory, 4 runs: 139 to 619 s each on 16 vCPUs (AMD EPYC, Intel Xeon).", "RPBE residual resistivity in our DFT code, 4 runs (256 to 257 atoms): 26 to 36 s each on one H100.", "LAK stresses of the perfect crystal, for its volume, in our DFT code (4 atoms): 22 s on 8 vCPUs (AMD EPYC).", "LAK residual resistivity in our DFT code, in which at least one calculation stopped for want of memory, 4 runs: 206 to 292 s each on 16 vCPUs (AMD EPYC, AMD EPYC 9755, Intel Xeon).", "LAK residual resistivity in our DFT code, 4 runs (256 to 257 atoms): 34 to 45 s each on one H100.", "r²SCAN residual resistivity in our DFT code, 8 runs (64 to 256 atoms): 54 to 708 s each on 16 vCPUs (AMD EPYC, AMD EPYC 9755, Intel Xeon, Intel Xeon 6975P-C).", "r²SCAN+SOC residual resistivity in our DFT code, 4 runs (64 to 65 atoms): 374 to 925 s each on 16 vCPUs (AMD EPYC, Intel Xeon 6975P-C).", "r²SCAN single point on the perfect supercell in our DFT code, 2 runs (64 to 256 atoms): 9 to 47 s each on 16 vCPUs (AMD EPYC).", "PBEsol single point on the perfect supercell in our DFT code (256 atoms): 60 s on 16 vCPUs (Intel Xeon).", "RPBE single point on the perfect supercell in our DFT code (256 atoms): 79 s on 16 vCPUs (Intel Xeon 6975P-C).", "r²SCAN stresses of the perfect crystal, for its volume, in our DFT code (4 atoms): 22 s on 8 vCPUs (Intel Xeon).", "r²SCAN relaxation in our DFT code (256 atoms): 365 s on 16 vCPUs (Intel Xeon 6975P-C).", "PBEsol residual resistivity in our DFT code (256 atoms): 1,169 s on 16 vCPUs (Intel Xeon)."]}